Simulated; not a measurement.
{"formula": "H3PO4", "space_group": "P2_1/c", "property": "the cohesive energy", "method": {"name": "diffusion Monte Carlo on cohesion, starting from the crystal as relaxed in r²SCAN+rVV10", "program": "QMCPACK 4.4.0; Quantum ESPRESSO 7.5", "as_run": ["QMCPACK calculated the energy by diffusion Monte Carlo, with the nodes of LDA's orbitals, for the structure that r²SCAN+rVV10 relaxed, and moved no atom."], "by_quantity": ["cohesive energy: diffusion Monte Carlo"], "in_general": "Fixed-node diffusion Monte Carlo on LDA's orbitals with ccECP pseudopotentials, extrapolated from two supercells and two time steps, without vibrations or spin–orbit coupling. In our tests this set-up missed twelve simple crystals' measurements without zero-point energy (Goldzak et al., 2022) by 0.05 eV per atom on average and 0.12 at most. r²SCAN's average was 0.06. This set-up missed some compounds of Ti or later groups' metals by up to 0.8. Quantum ESPRESSO gives the crystal's orbitals and size corrections, and QMCPACK its energy. The free atoms are QMCPACK's on PySCF's orbitals, or PySCF's alone for H, Li, Be, Na and Mg. Our own scripts extrapolate the energies.", "caveats": ["The error is that of the walks' statistics and of the extrapolation from two supercells to an endless crystal, with an allowance for the fixed nodes and the pseudopotentials. That allowance, 0.06 eV per atom, mostly cancels between two forms of one formula. But a run scatters by about 0.02, or about its statistical error where that is larger, and such scatter doesn't cancel."]}, "notes": ["QMCPACK calculated the energy by diffusion Monte Carlo, with the nodes of LDA's orbitals, for the structure that r²SCAN+rVV10 relaxed, and moved no atom.", "The error is that of the walks' statistics and of the extrapolation from two supercells to an endless crystal, with an allowance for the fixed nodes and the pseudopotentials. That allowance, 0.06 eV per atom, mostly cancels between two forms of one formula. But a run scatters by about 0.02, or about its statistical error where that is larger, and such scatter doesn't cancel. The statistical error is a chosen aim, which longer walks would lower."], "values": {"cohesive_energy_by_diffusion_Monte_Carlo_in_eV_per_atom": 4.32, "correction_by_diffusion_Monte_Carlo_to_the_cohesive_energy_in_eV_per_atom": -0.06}, "structure": {"cell": {"a": 5.626, "b": 4.752, "c": 11.34, "beta": 94.64}, "sites": [["H", "4e", 0.0297, 0.1471, 0.3235], ["H", "4e", 0.226, 0.0607, 0.962], ["H", "4e", 0.355, 0.0174, 0.6731], ["P", "4e", 0.2936, 0.6857, 0.8628], ["O", "4e", 0.1841, 0.113, 0.3747], ["O", "4e", 0.2098, 0.6799, 0.2467], ["O", "4e", 0.2231, 0.6442, 0.4722], ["O", "4e", 0.4321, 0.155, 0.6196]], "relaxed_in": "r²SCAN+rVV10", "starting_structure": "a calculated one from the Materials Project"}, "notes_on_the_results": {"notes": ["Cohesive energy by diffusion Monte Carlo: 4.32 ± 0.07 eV per atom, from free atoms with the same pseudopotentials, without zero-point motion.", "r²SCAN+rVV10 itself gives 4.38 eV per atom, so the correction by diffusion Monte Carlo is −0.06 ± 0.07.", "The walks were in supercells of 32 and 96 atoms at a time step of 0.025 Ha⁻¹, and in the smaller at 0.05 too. Their cohesive energies were first corrected in LDA, by −0.002 and +0.000 eV per atom for their k-points, and by −0.196 and −0.065 for their size, after Kwee, Zhang and Krakauer (2008). The extrapolation to an endless crystal then changes the larger's by +0.022, and that to no time step by −0.051. The walks' statistics alone give an error of 0.016."], "on_the_method": {"uncertainty_of_the_calculation": {"cohesive energy": "0.07 eV per atom"}}}, "run_times": {"this_calculation": ["Quantum ESPRESSO, LDA ground states without and with the KZK finite-size correction (32 atoms, 32 k-points, 420 Ry cutoff): 9.0 min on 32 vCPUs (Intel Xeon)."]}}